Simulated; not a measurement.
{"formula": "Y2Sc3Cu2", "space_group": "C2/m", "property": "plasma frequency and Fermi velocity", "method": {"name": "r²SCAN", "program": "The DFT code and BoltzTraP2 26.3.1", "known_error": "In our tests on 28 metals, its plasma frequencies missed the measured ones by 13% in the median and were mostly too high, most of all in the magnets Fe and FeSn, at 1.7 and 2.6 times the measured."}, "notes": ["BoltzTraP2 interpolated the bands from 1310 irreducible k-points. The sums over the Fermi surface are at 300 K, without spin–orbit coupling. The plasma frequency is Drude's, unscreened. All electrons are taken to have one mean free path λ, which isn't calculated. Correlations that make electrons heavier are left out.", "These are the figures of the magnetic order that is given, and can change much with that order.", "The remaining notes are on the crystal's structure and ground state.", "r²SCAN can give a metal moments that are too large, or that the real one lacks, and can choose the wrong order."], "caution": "The crystal's structure or ground state is in some doubt; see the notes after the results.", "values": {"plasma_frequency_eV": 1.91, "rms_fermi_velocity_1e5_m_per_s": 2.21, "resistivity_times_mean_free_path_1e-16_ohm_m2": 33.0, "lowest_plasma_frequency_eV": 1.23, "highest_plasma_frequency_eV": 2.62, "resistivity_times_mean_free_path_along_best_axis_1e-16_ohm_m2": 20.0, "resistivity_times_mean_free_path_along_worst_axis_1e-16_ohm_m2": 62.2}, "structure": {"cell": {"a": 11.896, "b": 3.483, "c": 8.698, "beta": 116.96}, "sites": [["Y", "4i", 0.3479, 0, 0.1969], ["Sc", "2a", 0, 0, 0], ["Sc", "4i", 0.1162, 0, 0.4409], ["Cu", "4i", 0.3376, 0, 0.7672]], "relaxed_in": "r²SCAN", "starting_structure": "a calculated one from the Alexandria database"}, "ground_state": {"method": "r²SCAN", "program": "dft", "energy_above_hull_meV_per_atom": 53, "magnetic_order": "antiferromagnetic", "kind_of_order_is_decided_in_this_method": false}, "notes_on_the_results": {"notes": ["The plasma frequency is 2.62 eV along b, 1.60 at 2° from c and 1.23 at 2° from the normal to the bc plane, with a root mean square of 1.91. On their own k-mesh, these sums have 0.65 states per eV and atom at the Fermi level.", "The resistivity times λ is 20.0 × 10⁻¹⁶ Ω m² along b, 40.1 along c and 62.2 normal to the bc plane, with a harmonic mean of 33.0.", "The remaining notes are on the crystal's structure and ground state.", "The magnetic order is undecided, since the lowest states are too close to rank with confidence."]}, "run_times": {"this_property": ["r²SCAN single point with band energies, 9 runs (14 atoms, 288 k-points, spin-polarised): from 27 s (bands at 70 k-points) to 83 s (bands at 320 k-points) on 16 vCPUs (AMD EPYC), summing to 10 min.", "BoltzTraP2, band interpolation and Boltzmann transport, 4 runs (14 atoms): from 4 s (26 bands, 182 irreducible k-points) to 11 s (26 bands, 1,310 irreducible k-points) on 4 vCPUs (AMD EPYC), summing to 27 s.", "Together these used 2.8 vCPU-hours."]}}